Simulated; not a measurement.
{"title": "SiH₃CH₃(g) → SiH₂CH₃* + H*, at neighbouring atoms of two dimers in one row (bare Si and bare Si) on Si(001)-2×1", "sort": "dissociative adsorption", "process": "epitaxy on Si from the vapour, or its doping, pretreatment or contamination", "equation": "SiH₃CH₃(g) → SiH₂CH₃* + H*", "surface": "Si(001)-2×1: rows of dimers, eight to a cell. It is clean. The site is neighbouring atoms of two dimers in one row (Si and Si), which are bare. In the equation, * marks a group on the surface.", "molecules": ["methylsilane"], "series": [{"series": "dissociative adsorption, as the reaction changes (crystal: Si; face: (001)-2×1; cover of the other sites: none; at neighbouring atoms of two dimers in one row (bare Si and bare Si))", "what_changes": "the reaction", "here": "SiH₃CH₃(g) → SiH₂CH₃* + H*"}, {"series": "dissociative adsorption, as the site changes (reaction: SiH₃CH₃(g) → SiH₂CH₃* + H*; crystal: Si; face: (001)-2×1; cover of the other sites: none)", "what_changes": "the site", "here": "at neighbouring atoms of two dimers in one row (bare Si and bare Si)"}, {"series": "dissociative adsorption, as the crystal changes (reaction: SiH₃CH₃(g) → SiH₂CH₃* + H*; face: (001)-2×1; cover of the other sites: none; site: neighbouring atoms of two dimers in one row)", "what_changes": "the crystal", "here": "Si, at neighbouring atoms of two dimers in one row (bare Si and bare Si)"}, {"series": "dissociative adsorption, as the cover of the other sites changes (reaction: SiH₃CH₃(g) → SiH₂CH₃* + H*; crystal: Si; face: (001)-2×1; at neighbouring atoms of two dimers in one row (bare Si and bare Si))", "what_changes": "the cover of the other sites", "here": "none"}, {"series": "dissociative adsorption, as the site's atoms change (reaction: SiH₃CH₃(g) → SiH₂CH₃* + H*; crystal: Si; face: (001)-2×1; cover of the other sites: none; site: neighbouring atoms of two dimers in one row)", "what_changes": "the site's atoms", "here": "at neighbouring atoms of two dimers in one row (bare Si and bare Si)"}], "method": {"slab": "The slab has 7 atomic layers, and was built at the bulk's r²SCAN+rVV10 lattice constants. Its lowest two layers are held, as is the underside's ending of H. The top's reconstruction and cover were chosen, and weren't tested against others. For this record DFT relaxed all but the 64 held atoms of the slab's 144 (Si₁₁₂H₃₂), in a periodic cell of 15.37 by 15.37 Å at 90° (2.36 nm²) that is 27.5 Å high.", "dft": "Plane-wave PAW DFT in our DFT code, with a cutoff of 510 eV (around which the plane waves fade out), the single k-point (0.25, 0.25), Gaussian smearing of 0.02 eV and a dipole correction. Each gas is one molecule in a box, at the same cutoff. Structures were converged on r²SCAN+rVV10's own forces, to 0.03 eV/Å unless a doubt says otherwise, by our optimiser, in which a learned potential only chooses the next point. Each energy is then a single point with a search for lower electronic states, magnetic ones included. The values in HSE06-D3(BJ), rev-vdW-DF2 and RPBE are such single points on r²SCAN+rVV10's structures, and not those methods' own minima or saddles. RPBE has no dispersion term, so can put a state that dispersion binds, as it does a large adsorbed molecule, far too high.", "search": "Paths were searched with the potential PET-MAD (PET-MAD-S 1.6, learned from r²SCAN without spin), with D3(BJ) added. From 2 choices of reacting atoms it relaxed 112 poses with the bonds half made, tried to climb from 20 of them to saddles, and drove the bonds from 10 other starts, and found 5 paths, repeats included. 3 of the lowest paths were then tried in DFT. The record gives one that runs downhill from the gas if there is one, and otherwise the lowest, preferring those without side reactions. Each saddle has a negative curvature in DFT, and was followed down on both sides. A lower path, or another reaction altogether, may exist. Any barrier between the gas and the path's start wasn't searched for in DFT.", "zero_point_terms": "They are harmonic, from the vibrations of 15 atoms at and around the reacting bonds, with all the others held. Each is for r²SCAN+rVV10's own states, and needn't suit a method whose value is between others.", "warnings": "The optimiser's points go through the program's interface for dynamics, which can warn of a trajectory's energy whenever the search jumps to an unrelated structure. A real change of electronic state at a given structure shows against its single point, and is then listed as a doubt."}, "known_errors": ["This sort of step missed our check against measurements. Against 3 measured activation energies of hydrides' and HCl's sticking on Si(001) and Ge(001), with zero-point terms added and the lowest of our mechanisms for each, r²SCAN+rVV10 was off by 0.33 eV on average (98% of their mean size), and too low in each. On the same structures the error was 0.26 eV (77%) in HSE06-D3(BJ), 0.21 eV (62%) in rev-vdW-DF2, 0.19 eV (57%) in RPBE. An apparent activation energy of sticking is only a rough measure of the saddle's energy from the gas.", "In 94 random steps of this kind, a second search with two to four times the tries found a path more than 0.1 eV lower, or one with no barrier, in 6, where barriers averaged 1.0 eV. Six slower ones hadn't ended, and neither search can find a mechanism that wasn't among its routes.", "On our structures, mostly of non-metals, VASP's single points repeated 133 of r²SCAN+rVV10's barriers to 0.008 eV on average (1% of their mean size), and 159 reaction energies to 0.012 eV (1%). A finer k-mesh moved such values by under 0.01 eV on average (under 1%), and by 0.17 eV at most.", "Energies are electronic ones, extrapolated to no smearing, with no zero-point, thermal or entropy terms and no spin–orbit coupling. They hold for this slab and coverage, and the slab's size wasn't varied for this case."], "doubts": ["Some of these results are doubtful; see the notes after them."], "reacting_bonds": {"site_and_mechanism": "SiH₂CH₃ goes to a surface Si atom and H to the other", "bonds_to_form": ["Si145–Si11", "H150–Si15"], "bonds_to_break": ["Si145–H150"]}, "outcome": "One saddle was found on the path.", "values": [{"quantity": "barrier", "definition": "The energy of the saddle less that of the path's start.", "eV": {"r²SCAN+rVV10": 0.51, "HSE06-D3(BJ)": 0.58, "rev-vdW-DF2": 0.47, "RPBE": 0.34}, "agreement": "The slab's 3 methods with dispersion span 0.11 eV, or 22% of r²SCAN+rVV10's value.", "zero_point_term_to_add_eV": {"r²SCAN+rVV10": -0.05}}, {"quantity": "saddle's energy from the gas", "definition": "The energy of the saddle less that of the reactants apart. It's negative where the saddle lies below the gas's level.", "eV": {"r²SCAN+rVV10": -0.1, "HSE06-D3(BJ)": -0.16, "rev-vdW-DF2": -0.08, "RPBE": 0.41}, "agreement": "The slab's 3 methods with dispersion agree on the sign, and span 0.08 eV. RPBE, without dispersion, has the opposite sign to r²SCAN+rVV10.", "zero_point_term_to_add_eV": {"r²SCAN+rVV10": -0.03}}, {"quantity": "reverse barrier", "definition": "The energy of the saddle less that of the path's end.", "eV": {"r²SCAN+rVV10": 2.09, "HSE06-D3(BJ)": 2.06, "rev-vdW-DF2": 1.71, "RPBE": 1.78}, "agreement": "The slab's 3 methods with dispersion span 0.38 eV, or 18% of r²SCAN+rVV10's value.", "zero_point_term_to_add_eV": {"r²SCAN+rVV10": -0.07}}, {"quantity": "largest rise", "definition": "Each method's own largest rise from one state to a later one, between the reactants and the products, among the states that it calculated. In r²SCAN+rVV10 it's from the path's start to the saddle.", "eV": {"r²SCAN+rVV10": 0.51, "HSE06-D3(BJ)": 0.58, "rev-vdW-DF2": 0.47, "RPBE": 0.41}, "agreement": "The slab's 3 methods with dispersion span 0.11 eV, or 22% of r²SCAN+rVV10's value.", "zero_point_term_to_add_eV": {"r²SCAN+rVV10": -0.05}}, {"quantity": "adsorption energy", "definition": "The energy of the path's start less that of the reactants apart. It's negative where the gas binds, before it reacts. Only places near the reacting sites were searched.", "eV": {"r²SCAN+rVV10": -0.61, "HSE06-D3(BJ)": -0.74, "rev-vdW-DF2": -0.55, "RPBE": 0.08}, "agreement": "The slab's 3 methods with dispersion agree on the sign, and span 0.19 eV, or 31% of r²SCAN+rVV10's value. RPBE, without dispersion, has the opposite sign to r²SCAN+rVV10.", "zero_point_term_to_add_eV": {"r²SCAN+rVV10": 0.03}}, {"quantity": "reaction energy", "definition": "The energy of the path's end less that of the reactants apart. It's negative where the step releases energy. The product is the minimum in which this path ends, relaxed again from a start with unpaired spins, and may not be the lowest.", "eV": {"r²SCAN+rVV10": -2.19, "HSE06-D3(BJ)": -2.21, "rev-vdW-DF2": -1.79, "RPBE": -1.37}, "agreement": "The slab's 3 methods with dispersion agree on the sign, and span 0.42 eV, or 19% of r²SCAN+rVV10's value. RPBE, without dispersion, has the same sign as r²SCAN+rVV10.", "zero_point_term_to_add_eV": {"r²SCAN+rVV10": 0.04}}], "rate_constants": {"about": "log₁₀ of rates in s⁻¹ over one saddle at one site, by harmonic transition-state theory. Each takes its method's energies, and r²SCAN+rVV10's quantum vibrations of the atoms that the zero-point terms cover, with those under 50 cm⁻¹ raised to that. The spread is that of the methods with dispersion. It isn't the whole error, since tunnelling, other paths, anharmonic motion and the other atoms' entropy are left out. None is given where a barrier is too low for the theory, or from a molecule that the method binds by under 3kT. They haven't been checked against measurements, and aren't rates of growth or etching.", "tables": [{"of": "From the gas over the saddle. It's for a free site and an ideal gas at 1 Torr, and holds while adsorbed molecules mostly desorb again. None is given where they would mostly fill the site.", "rates": [{"celsius": 400, "log10_per_second": {"r²SCAN+rVV10": 2.4, "HSE06-D3(BJ)": 2.8, "rev-vdW-DF2": 2.2, "RPBE": -1.5}, "spread_in_decades": 0.6}, {"celsius": 600, "log10_per_second": {"r²SCAN+rVV10": 2.3, "HSE06-D3(BJ)": 2.6, "rev-vdW-DF2": 2.2, "RPBE": -0.6}, "spread_in_decades": 0.4}, {"celsius": 800, "log10_per_second": {"r²SCAN+rVV10": 2.4, "HSE06-D3(BJ)": 2.6, "rev-vdW-DF2": 2.2, "RPBE": -0.1}, "spread_in_decades": 0.4}, {"celsius": 1000, "log10_per_second": {"r²SCAN+rVV10": 2.4, "HSE06-D3(BJ)": 2.6, "rev-vdW-DF2": 2.3, "RPBE": 0.3}, "spread_in_decades": 0.3}]}, {"of": "From the path's start over the saddle. The molecule can desorb instead, so this doesn't rank gases by how readily they react.", "rates": [{"celsius": 400, "log10_per_second": {"r²SCAN+rVV10": 8.9, "HSE06-D3(BJ)": 8.4, "rev-vdW-DF2": 9.1, "RPBE": null}, "spread_in_decades": 0.7}, {"celsius": 600, "log10_per_second": {"r²SCAN+rVV10": 9.7, "HSE06-D3(BJ)": 9.3, "rev-vdW-DF2": 9.9, "RPBE": null}, "spread_in_decades": 0.6}, {"celsius": 800, "log10_per_second": {"r²SCAN+rVV10": 10.2, "HSE06-D3(BJ)": 9.9, "rev-vdW-DF2": 10.4, "RPBE": null}, "spread_in_decades": 0.5}, {"celsius": 1000, "log10_per_second": {"r²SCAN+rVV10": 10.6, "HSE06-D3(BJ)": 10.3, "rev-vdW-DF2": 10.7, "RPBE": null}, "spread_in_decades": 0.4}]}, {"of": "Backwards from the path's end over the saddle.", "rates": [{"celsius": 400, "log10_per_second": {"r²SCAN+rVV10": -2.7, "HSE06-D3(BJ)": -2.5, "rev-vdW-DF2": 0.1, "RPBE": -0.4}, "spread_in_decades": 2.8}, {"celsius": 600, "log10_per_second": {"r²SCAN+rVV10": 0.8, "HSE06-D3(BJ)": 0.9, "rev-vdW-DF2": 2.9, "RPBE": 2.5}, "spread_in_decades": 2.1}, {"celsius": 800, "log10_per_second": {"r²SCAN+rVV10": 3.0, "HSE06-D3(BJ)": 3.1, "rev-vdW-DF2": 4.7, "RPBE": 4.4}, "spread_in_decades": 1.7}, {"celsius": 1000, "log10_per_second": {"r²SCAN+rVV10": 4.5, "HSE06-D3(BJ)": 4.6, "rev-vdW-DF2": 6.0, "RPBE": 5.7}, "spread_in_decades": 1.5}]}]}, "notes": ["HSE06-D3(BJ)'s values are less sure, since the program warned of the surface before the step, the path's start, the saddle and the path's end (dispersion reference change)."], "states": {"about": "All of these are r²SCAN+rVV10's, unless a key names another method. An atom's number is its place in the cell, and a bonded neighbour is any atom within about 1.3 times the sum of the covalent radii, which at a saddle can be a mere contact. Energies count from the surface before the step, with any arriving gas far away. An imaginary wavenumber is from DFT's curvature along a direction that the optimiser's model gave, so its size is a lower limit. Stiff vibrations are the harmonic ones above 1300 cm⁻¹, of the atoms around the reacting bonds alone. Bader's charges are left out where their basins were doubtful, and on a slab with covalent bonds between like atoms, where their signs can mislead. Löwdin's are on another scale, and are too positive by the electrons that their orbitals miss, as their mean shows. Atoms' moments are Hirshfeld's. A slab's gap and edges are those of the whole thin slab at its k-points, surface states and underside included, so they aren't the material's own. Those points omit Γ, so they can overstate even the slab's gap, and serve only to compare states. Where a molecule has no bound empty level, its LUMO is a state of its box. The dipole is the whole cell's, and is positive where its positive end is on top.", "in_order": [{"state": "the surface before the step", "is": "a minimum", "bonded_neighbours_Å": {"Si11": "Si12 2.34, Si23 2.39, Si27 2.39", "Si15": "Si27 2.33, Si31 2.33, Si16 2.34"}, "loewdin_charges_e": {"Si11": -0.12, "Si15": 0.24, "mean of all atoms": 0.04}, "gap_eV": {"r²SCAN+rVV10": 0.58, "HSE06-D3(BJ)": 0.96}, "band_edges_from_the_vacuum_eV": {"r²SCAN+rVV10": {"highest_filled": -5.34, "lowest_empty": -4.76}, "HSE06-D3(BJ)": {"highest_filled": -5.51, "lowest_empty": -4.55}}, "dipole_e_Å": -0.33}, {"state": "the arriving gas", "is": "a molecule of SiCH₆", "lengths_Å": {"Si145–H150": 1.48}, "stiff_vibrations_per_cm": [1457, 1458, 2216, 2217, 2221, 3039, 3117, 3118], "bonded_neighbours_Å": {"Si145": "H152 1.48, H151 1.48, H150 1.48, C146 1.87", "H150": "Si145 1.48"}, "loewdin_charges_e": {"Si145": 0.74, "H150": -0.1, "mean of all atoms": 0.04}, "homo_lumo_gap_eV": {"r²SCAN+rVV10": 8.06, "HSE06-D3(BJ)": 8.33}}, {"state": "the path's start", "is": "a minimum", "energy_eV": -0.61, "lengths_Å": {"Si145–Si11": 4.35, "H150–Si15": 1.76, "Si145–H150": 1.56}, "stiff_vibrations_per_cm": [1429, 1431, 1848, 2240, 2263, 3027, 3106, 3120], "bonded_neighbours_Å": {"Si11": "Si12 2.34, Si27 2.38, Si23 2.38", "Si15": "H150 1.76, Si27 2.35, Si31 2.36, Si16 2.40", "Si145": "H152 1.48, H151 1.48, H150 1.56, C146 1.85", "H150": "Si145 1.56, Si15 1.76"}, "loewdin_charges_e": {"Si11": -0.17, "Si15": 0.24, "Si145": 0.86, "H150": -0.1, "mean of all atoms": 0.04}, "gap_eV": {"r²SCAN+rVV10": 0.6, "HSE06-D3(BJ)": 0.98}, "dipole_e_Å": 0.1}, {"state": "the saddle", "is": "a saddle", "energy_eV": -0.1, "lengths_Å": {"Si145–Si11": 2.91, "H150–Si15": 1.71, "Si145–H150": 1.71}, "angles_deg": {"H150–Si145–Si11": 73, "Si145–H150–Si15": 162}, "imaginary_wavenumber_per_cm": 168, "stiff_vibrations_per_cm": [1411, 1442, 1452, 2179, 2207, 3013, 3102, 3110], "bonded_neighbours_Å": {"Si11": "Si27 2.35, Si12 2.37, Si23 2.40, Si145 2.91", "Si15": "H150 1.71, Si27 2.33, Si31 2.38, Si16 2.43", "Si145": "H151 1.48, H152 1.49, H150 1.71, C146 1.88, Si11 2.91", "H150": "Si15 1.71, Si145 1.71"}, "loewdin_charges_e": {"Si11": -0.09, "Si15": 0.2, "Si145": 0.73, "H150": -0.11, "mean of all atoms": 0.04}, "gap_eV": {"r²SCAN+rVV10": 0.57, "HSE06-D3(BJ)": 0.94}, "dipole_e_Å": -0.05}, {"state": "the path's end", "is": "a minimum", "energy_eV": -2.19, "lengths_Å": {"Si145–Si11": 2.34, "H150–Si15": 1.49, "Si145–H150": 4.16}, "stiff_vibrations_per_cm": [1448, 1450, 2159, 2167, 2182, 3027, 3111, 3118], "bonded_neighbours_Å": {"Si11": "Si145 2.34, Si23 2.36, Si27 2.36, Si12 2.39", "Si15": "H150 1.49, Si27 2.36, Si31 2.36, Si16 2.40", "Si145": "H151 1.49, H152 1.49, C146 1.87, Si11 2.34", "H150": "Si15 1.49"}, "loewdin_charges_e": {"Si11": 0.01, "Si15": 0.16, "Si145": 0.62, "H150": -0.05, "mean of all atoms": 0.04}, "moments_muB": {"cell": 0.0, "Si16": -0.56, "Si12": 0.55}, "gap_eV": {"r²SCAN+rVV10": 0.58, "HSE06-D3(BJ)": 0.94}, "dipole_e_Å": -0.05}]}, "structures": {"about": "Positions in Å of the reacting groups and the atoms that hold them, with the vacuum along +z. The slab is periodic in its plane, so two bonded atoms may be printed a cell apart. The minima and saddles are r²SCAN+rVV10's.", "the path's start": "Si11 8.32 7.71 15.24; Si12 10.54 7.70 14.53; Si15 8.62 11.53 14.71; Si16 10.95 11.53 15.31; Si23 7.79 5.88 13.81; Si27 7.82 9.52 13.77; Si31 7.81 13.54 13.80; Si145 6.71 11.29 17.13; C146 5.97 12.96 17.40; H147 5.04 12.86 17.96; H148 6.65 13.61 17.96; H149 5.74 13.45 16.45; H150 8.06 11.52 16.38; H151 7.19 10.62 18.36; H152 5.93 10.38 16.28", "the saddle": "Si11 8.32 7.87 15.11; Si12 10.61 7.74 14.52; Si15 8.56 11.42 14.80; Si16 10.93 11.49 15.31; Si23 7.75 5.90 13.86; Si27 7.83 9.57 13.57; Si31 7.79 13.48 13.89; Si145 7.12 9.52 17.19; C146 6.78 11.03 18.26; H147 6.08 10.77 19.06; H148 7.70 11.40 18.72; H149 6.35 11.84 17.66; H150 8.02 10.56 16.17; H151 7.57 8.46 18.12; H152 5.88 9.17 16.45", "the path's end": "Si11 8.41 7.69 15.01; Si12 10.80 7.66 14.91; Si15 8.36 11.55 14.98; Si16 10.76 11.53 14.95; Si23 7.79 5.80 13.74; Si27 7.79 9.61 13.78; Si31 7.80 13.51 13.80; Si145 7.48 7.49 17.15; C146 8.15 8.74 18.36; H147 7.71 8.59 19.35; H148 9.23 8.65 18.45; H149 7.91 9.76 18.04; H150 7.85 11.55 16.38; H151 7.76 6.10 17.61; H152 6.00 7.62 16.99"}, "notes_on_the_results": {"doubts": ["A further relaxation, which began with an unpaired electron on each lone dangling bond, lowered the path's end by 0.16 eV in r²SCAN+rVV10, and the values use that form. The way to it wasn't calculated, and any other state with two such bonds may be too high by about as much."]}, "run_times": ["relaxations with the learned potential PET-MAD and D3(BJ) (144 atoms): 34 s on 8 vCPUs (AMD EPYC).", "r²SCAN+rVV10 relaxation in our DFT code, with the learned potential PET-MAD choosing the steps, 7 runs (144 to 154 atoms): 44 to 185 s each on 16 vCPUs (AMD EPYC).", "r²SCAN+rVV10 single point in our DFT code, with a search for lower electronic states, 9 runs (144 to 152 atoms): 110 to 353 s each on 16 vCPUs (AMD EPYC).", "search for the step's paths with the learned potential PET-MAD and D3(BJ) (152 atoms): 3,075 s on 16 vCPUs (Intel Xeon).", "r²SCAN+rVV10 relaxation of a molecule in our DFT code, with the learned potential PET-MAD choosing the steps (8 atoms): 19 s on 8 vCPUs (AMD EPYC).", "r²SCAN+rVV10 single point of a molecule in our DFT code, with a search for lower electronic states (8 atoms): 18 s on 8 vCPUs (AMD EPYC).", "r²SCAN+rVV10 search for saddles and their ends in our DFT code, with the learned potential PET-MAD choosing the steps (152 atoms): 990 s on 16 vCPUs (AMD EPYC).", "rev-vdW-DF2 single point of a molecule in our DFT code, with a search for lower electronic states (8 atoms): 14 s on 8 vCPUs (AMD EPYC).", "RPBE single point of a molecule in our DFT code, with a search for lower electronic states (8 atoms): 9 s on 8 vCPUs (AMD EPYC).", "HSE06-D3(BJ) single point of a molecule in our DFT code, with a search for lower electronic states (8 atoms): 14 s on 8 vCPUs (AMD EPYC).", "rev-vdW-DF2 single point in our DFT code, with a search for lower electronic states (144 atoms): 59 s on 16 vCPUs (AMD EPYC).", "RPBE single point in our DFT code, with a search for lower electronic states (144 atoms): 51 s on 16 vCPUs (AMD EPYC).", "HSE06-D3(BJ) single point in our DFT code, with a search for lower electronic states (144 atoms): 22 s on one H200.", "rev-vdW-DF2 single points on 3 structures in our DFT code, with a search for lower electronic states (152 atoms): 523 s on 16 vCPUs (AMD EPYC).", "RPBE single points on 3 structures in our DFT code, with a search for lower electronic states (152 atoms): 783 s on 16 vCPUs (Intel Xeon).", "HSE06-D3(BJ) single points on 3 structures in our DFT code, with a search for lower electronic states (152 atoms): 1,945 s on 16 vCPUs (AMD EPYC).", "r²SCAN+rVV10 force constants by finite differences in our DFT code, 4 runs (144 to 152 atoms): 400 to 3,432 s each on 16 vCPUs (AMD EPYC).", "r²SCAN+rVV10 force constants by finite differences in our DFT code (8 atoms): 98 s on 8 vCPUs (AMD EPYC)."]}